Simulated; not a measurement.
{"formula": "AgCuZnSnSe4", "space_group": "I-4", "property": "point defect", "of": {"defect": "Al on Sn's site"}, "method": {"name": "DD-RSH-CAM supercell at one k-point, with the atoms held where r²SCAN+rVV10 left them after a search in PBEsol, and corrected for its size", "program": "VASP 6.6.1, with our DFT code for the band gap and the permittivities, and pydefect 0.10.1 for the correction", "known_error": "Four deep acceptors' levels were 0.4 to 1.2 eV deeper than measured."}, "notes": ["Those differ slightly, which adds to the error of any difference between the runs, and can by itself fail a check.", "Charges from +1 to −1 were calculated, in a supercell of 48 atoms whose images lie 10.8 Å apart. There, at one mean-value k-point, away from Γ, VASP relaxed eight defect structures with PBEsol, and then, with r²SCAN+rVV10, the best at each charge that the defect held. A relaxation stops, often at its first step in the second functional, once it is predicted to gain under 4 meV more in the first or 8 meV in the second, and that gain is counted. One that runs out of steps may have up to 50 meV left. The size correction (after Kumagai and Oba) uses a static permittivity of 12.4 to 12.9 by axis, from our DFT code's perturbation theory with r²SCAN. That functional gives this crystal a direct gap of only 0.13 eV, so the permittivity is a rough one, from a coarse k-mesh that avoids the points of high symmetry.", "Only the nearest neighbours are listed, so longer bonds may be left out.", "A shallow level's depth isn't the hybrid's own, since the model takes its mass and permittivity from the study in r²SCAN.", "The remaining notes are on the crystal's structure and ground state.", "r²SCAN+rVV10 puts Cu's and Ag's filled d levels too high, so such a compound's gap is typically 0.6 to 1.1 eV too narrow, and can close."], "caution": "Some of these results are doubtful; see the notes after them.", "structure": {"cell": {"a": 5.804, "c": 11.531}, "sites": [["Ag", "2a", 0, 0, 0], ["Cu", "2c", 0, 0.5, 0.25], ["Zn", "2b", 0, 0, 0.5], ["Sn", "2d", 0, 0.5, 0.75], ["Se", "8g", 0.2257, 0.2497, 0.3727]], "relaxed_in": "r²SCAN+rVV10", "starting_structure": "a calculated one from the Open Quantum Materials Database"}, "values": {"host_band_gap_eV": 1.06, "stable_charges": [0, -1], "transition_levels": [{"charges": "0/-1", "above_valence_band_eV": 0.03, "below_conduction_band_eV": 1.03, "kind": "shallow acceptor"}]}, "ground_state": {"method": "r²SCAN+rVV10", "program": "our DFT code", "energy_above_hull_meV_per_atom": 21, "magnetic_order": "none"}, "notes_on_the_results": {"notes": ["VASP then ran DD-RSH-CAM on two of the defect's structures and on the perfect cell, with the atoms held. Those are the states that were stable in r²SCAN or might become so, and the hybrid hasn't tested any other charge. The valence-band top is the perfect cell's highest level, moved by r²SCAN's step from its k-point to the true top, and the gap of 1.1 eV is DD-RSH-CAM's by our DFT code. These values leave out spin–orbit coupling, which narrows the ground state's gap by 0.04 eV. DD-RSH-CAM's share of exact exchange falls from 100% at short range to 8% at long range, which is the inverse of the crystal's electronic permittivity, and is half way between at 0.4 Å. In our tests DD-RSH-CAM gives Cu₂O its measured gap, but makes those of CuCl, CuBr and CuI 0.5 to 0.8 eV too wide.", "As the Fermi level rises through the gap, the defect's charge goes from 0 to −1. (0/−1) is shallow: no deeper state of its hole was found, and a hydrogen-like model with a calculated band mass of 0.35 free-electron masses binds it by roughly 0.029 eV. No positive state was found to be stable in the gap.", "Counting from the valence-band top, the study from r²SCAN+rVV10's energies, in HSE06's gap of 0.8 eV, has (0/−1) shallow, about 0.029 eV from the valence-band top by a hydrogen-like model.", "At a charge of −1, it has 4 Se at 2.40 Å, where Sn had 4 Se at 2.58 Å.", "In DD-RSH-CAM some of the charge is in a band at a charge of 0, so that state is left out.", "These further numbers aren't settled. A state at a charge of 0 isn't counted, since some of the charge is in a band. If it is counted, then by DD-RSH-CAM's own states, at 0 and −1, (0/−1) lies 0.12 eV above the valence-band top. The energy of so spread a hole depends on the cell. At its one k-point, the perfect crystal's highest filled level lies 0.17 eV below the valence-band top, and the hole gains up to 0.15 eV by exchange with itself."]}, "run_times": {"this_property": ["Our DFT code, r²SCAN DFPT permittivity and Born charges with their ground state (8 atoms, 200 k-points, 8×8×8 k-mesh for the density and further k-points of its own for the field's response): 5.2 min on 4 vCPUs (AMD EPYC 9R45).", "Our DFT code, RPA@r²SCAN dielectric matrix at one q-point with its ground state (8 atoms, 4 k-points, 810 empty bands, 150 eV screening cutoff): 19 s on 16 vCPUs (AMD EPYC).", "Our DFT code, DD-RSH-CAM single point (8 atoms, 75 k-points): 72 s on 16 vCPUs (AMD EPYC).", "Our DFT code, DD-RSH-CAM's screened stand-in single point with band energies (8 atoms, 75 k-points, bands at 1 k-point): 82 s on 16 vCPUs (AMD EPYC).", "Our DFT code, r²SCAN single point, 2 runs (8 atoms): 15 s (200 k-points) and 30 s (4×4×4 k-mesh) on 4 vCPUs.", "Our DFT code, r²SCAN single point with band energies, 4 runs (8 atoms): from 11 s (5×5×5 k-mesh, bands at 4 k-points) to 27 s (128 k-points, bands at 97 k-points) on 4 vCPUs (Intel Xeon 6975P-C), summing to 64 s.", "Our DFT code, HSE06 single point with band energies, 2 runs (8 atoms, 75 k-points): 46 s (bands at 3 k-points) and 68 s (bands at 1 k-point) on 16 vCPUs (AMD EPYC).", "Our DFT code, HSE06 single point (8 atoms, 75 k-points): 39 s on 16 vCPUs (AMD EPYC).", "Our DFT code, r²SCAN DFPT permittivity and Born charges with their ground state (8 atoms, 4×4×4 k-mesh): 11 min on 4 vCPUs (Intel Xeon 6975P-C).", "Our DFT code, r²SCAN DFPT Γ-point phonons with their ground state (8 atoms, 4×4×4 k-mesh): 23 min on 4 vCPUs (AMD EPYC 9R45).", "pydefect, finite-size charge corrections, 8 runs: 2 to 3 s each on 4 vCPUs (AMD EPYC), summing to 22 s.", "Its runs, timed or not, include those on the perfect crystal, and the semilocal search for the defect's structures."]}}